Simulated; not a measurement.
{"formula": "AgBi2O3F", "space_group": "P2_1/m", "property": "lattice thermal conductivity", "of": {"temperature_K": 600}, "method": {"name": "the phonons' Boltzmann equation with three-phonon, four-phonon and isotope scattering, and wave-like tunnelling between branches, on forces from r²SCAN+rVV10", "program": "The DFT code, phono3py 4.13 and FourPhonon 1.3, with our own scripts for the force constants", "known_error": "In our tests near 300 K, some in PBEsol, crystals that were too anharmonic for this method or had imaginary modes came out at 0.3 to 4 times the measured value."}, "notes": ["The crystal is taken as perfectly ordered, and any mixing of its elements on one kind of site, as in a solid solution, would usually lower the conductivity, and greatly if their masses differ widely.", "An element's sites are numbered in the order in which the structure lists them.", "Wavevectors q are in the reciprocal axes of the conventional cell.", "The vibrations are calculated without spin–orbit coupling, which can shift them with such heavy atoms.", "The remaining notes are on the crystal's structure and ground state.", "r²SCAN+rVV10 puts Cu's and Ag's filled d levels too high, so such a compound's gap is typically 0.8 to 1.5 eV too narrow, and can close.", "With spin–orbit coupling a gap in r²SCAN+rVV10 is usually too narrow, so it needn't be nearer the real one than the gap without."], "caution": "Some of these results are doubtful; see the notes after them.", "structure": {"cell": {"a": 7.61, "b": 3.542, "c": 8.478, "beta": 100.89}, "sites": [["Ag", "2e", 0.0587, 0.25, 0.3776], ["Bi", "2e", 0.1947, 0.25, 0.9851], ["Bi", "2e", 0.5783, 0.25, 0.3243], ["O", "2e", 0.3146, 0.25, 0.5308], ["O", "2e", 0.8053, 0.25, 0.2111], ["O", "2e", 0.9161, 0.25, 0.8816], ["F", "2e", 0.5188, 0.25, 0.8729]], "relaxed_in": "r²SCAN+rVV10", "starting_structure": "a calculated one from the Open Quantum Materials Database"}, "values": {"conductivity_W_per_m_K": null}, "ground_state": {"method": "r²SCAN+rVV10", "program": "dft", "energy_above_hull_meV_per_atom": 50, "magnetic_order": "none"}, "notes_on_the_results": {"notes": ["The conductivity isn't settled, since at 600 K the calculated widths of its phonons are on average 22.5% of their frequencies, counting none as over 100%, and we trust this perturbation theory only up to 8%. The fitted force constants give no imaginary phonon.", "The solution itself came to 0.96 W/(m K), as a mean over directions. That and the figures below may be far off, and count as no values. In our tests, crystals that were too anharmonic mostly came out at 0.4 to 0.9 times their measured conductivities, but CuI at 4 times. The force constants were fitted to the forces in 100 randomly displaced supercells, with Born charges found by perturbation theory with r²SCAN.", "By direction, the solution came to 0.66 W/(m K) along a, 1.45 along b and 0.80 along c, and its principal values are 0.64, 0.80 and 1.45. The lowest lies 7° from the normal to b and c.", "The heat capacity is 2.49 MJ/(m³ K). In displacements as large as classical thermal motion's, the cubic forces are 26% of the harmonic ones. The strongest bonds set that figure, which says little of a loosely held atom. Over all the modes, most of which carry little heat, the phonons' widths are on average 22.5% of their frequencies. Four-phonon collisions make 26% of the scattering of those that carry the heat.", "Half of the heat is carried by phonons below 42 cm⁻¹, and nine tenths below 344, in a spectrum that reaches 582. Half is carried by free paths of over 1.1 nm, in modes that hold 2.7% of the heat capacity. Half is carried by phonons that are faster than 1.8 km/s, and half by those that live longer than 0.88 ps. These medians follow whichever modes still carry the heat, so more scattering can raise them. Those figures are of the mean over directions. In the worst one, half of the heat is carried by modes that hold 0.35% of the heat capacity, and the carriers' velocities have a median component that way of 1.2 km/s, and their lifetimes a median of 2.9 ps. In the best, those are 3.6%, 1.6 km/s and 0.55 ps.", "By frequency, in steps of 50 cm⁻¹ from zero, the shares of the heat are 53, 19, 6, 5, 3, 2, 1, 2, 2 and 2%, with 4% above 500. By branch, counted from the lowest at each wavevector, the first 6 carry 15, 23, 12, 3, 2 and 3%, and the other 36 together 42%.", "These are the 8 modes with the largest shares of the heat on this mesh of 525 wavevectors, each with its number of equivalent wavevectors, its frequency, speed and lifetime, and their joint share: branch 3 at q = (0, 1/15, 0), ×2, 24 cm⁻¹, 3.4 km/s, 7.0 ps, 2.6%; branch 2 at q = (1/7, 0, 0), ×2, 14 cm⁻¹, 2.3 km/s, 14 ps, 2.4%; branch 2 at q = (1/7, 1/15, 0), ×4, 16 cm⁻¹, 1.9 km/s, 11 ps, 2.4%; branch 3 at q = (0, 0, 1/5), ×2, 24 cm⁻¹, 2.8 km/s, 5.5 ps, 1.8%; branch 1 at q = (0, 1/15, 1/5), ×4, 17 cm⁻¹, 1.7 km/s, 9.1 ps, 1.7%; branch 2 at q = (0, 1/15, 0), ×2, 12 cm⁻¹, 1.9 km/s, 14 ps, 1.7%; branch 2 at q = (0, 0, 1/5), ×2, 17 cm⁻¹, 2.1 km/s, 8.9 ps, 1.6%; branch 3 at q = (0, 1/15, 1/5), ×4, 32 cm⁻¹, 2.8 km/s, 3.0 ps, 1.5%. The modes nearest Γ also stand for the longer waves that the mesh misses, so their shares, and those of the lowest frequencies, depend on the mesh. The four-phonon rates are sampled at random, so the lifetime and share of a mode that is scattered mostly that way can be far off.", "It would be 17% higher without four-phonon scattering, the same with one isotope of each element, and 1% lower by relaxation times, which treat every collision as resisting the flow. Tunnelling between modes gives 63% of it, or 0.61 W/(m K), which is left out of the shares of the heat above. Our own correction for the longest sound waves, which phono3py's mesh samples poorly, gives 4% of the conductivity. In grains of 100 nm, whose walls scatter every phonon, it is 0.94 W/(m K), or 98% as much. That includes 0.61 W/(m K) of tunnelling, which was calculated again with the walls' scattering added to the modes' widths. Of the heat in those grains, tunnelling aside, half is carried below 49 cm⁻¹ and nine tenths below 368, and the lowest three branches carry 47%. With tunnelling, the conductivity within such a grain is 0.64 W/(m K) along a, 1.42 along b and 0.78 along c. Tunnelling isn't calculated again for the mean values without four-phonon scattering and with one isotope of each element, but is held at 0.61 W/(m K).", "By the fitted force constants, the lowest optical mode at Γ is 29 cm⁻¹, moving the atoms mostly along b, with 86% of its kinetic energy on Bi (63% on Bi1 and 23% on Bi2) and 11% on Ag; and the lowest mode of the waves that double the cell, at q = (0, 0, 1/2), is 18 cm⁻¹, moving the atoms mostly along b, with 95% of its kinetic energy on Bi (85% on Bi1). Under 40 cm⁻¹ the fit can be off by tens of cm⁻¹, and can hide a weak instability. A mode can be low because its atoms are heavy, so these shares needn't show which atom is held most loosely.", "At 600 K its phonons are strongly damped. Heat then also shifts their frequencies, which is left out, and can change the value by a third or more.", "In its harmonic spectrum, by frozen waves, a mode at Γ or on the zone's boundary is too soft, beside the calculation's noise, to be sure of its frequency or that it's real."]}, "run_times": {"this_property": ["Drawing of randomly displaced supercells: 2 s on 4 vCPUs (Intel Xeon).", "r²SCAN+rVV10 single point, 104 runs: from 5 s (42 atoms, 2×2×2 k-mesh) to 41 s (70 atoms, 18 k-points) on 16 vCPUs, summing to 24 min.", "r²SCAN DFPT permittivity and Born charges with their ground state (14 atoms, 72 k-points, further k-points of its own for the field's response): 15 s on 16 vCPUs (AMD EPYC).", "phono3py and FourPhonon, phonon Boltzmann transport with three-phonon scattering and randomly sampled four-phonon processes, after a fit of force constants to given forces (14 atoms, 525 three-phonon q-points): 4.6 min on 16 vCPUs (AMD EPYC).", "Together these used 7.6 vCPU-hours."]}}